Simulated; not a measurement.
{"title": "Co-reactant's ligand exchange, on α-cristobalite SiO₂(101) with 4.9 single silanols per nm²: first SiH₂I₂ binds at O–H and loses I as HI; and in this step H₂O replaces the grafted group's H with OH, releasing H₂", "sort": "co-reactant's ligand exchange", "process": "Steps of this sort occur in a co-reactant's half-cycle of atomic layer deposition. These molecules and this surface are one of many combinations that were calculated for comparison, and need not be a working process.", "equation": "O–SiH₂I* + H₂O → O–SiHI(OH)* + H₂", "notation": "A star marks what is bound to the surface. The atoms before a grafted atom count the surface's hydrogens that its ligands have taken, and it may be bonded to more.", "surface": "α-cristobalite SiO₂(101) with 4.9 single silanols per nm², carrying the product of O–H* + SiH₂I₂ → O–SiH₂I* + HI. Its Si atom is bonded to one O of the face's own", "molecules": ["SiH₂I₂, diiodosilane", "H₂O, water", "H₂, hydrogen"], "series": [{"series": "on α-cristobalite SiO₂(101) with 4.9 single silanols per nm²: first SiH₂I₂ binds at O–H and loses I as HI; and in this step H₂O replaces the grafted group's L with OH, releasing HL", "what_changes": "which ligand L reacts", "here": "H"}, {"series": "on α-cristobalite SiO₂(101) with 4.9 single silanols per nm²: first SiH₂I₂ binds at O–H and loses I as HI; and in this step HY replaces the grafted group's H with Y, releasing H₂", "what_changes": "the molecule HY", "here": "H₂O"}], "method": {"slab": "The slab was cut from the bulk crystal, with two sheets of tetrahedra. Its lowest layers are held at the bulk's places, and their cut bonds are capped with H. Its top was annealed with the learned potential PET-MAD-S 1.6, and r²SCAN+rVV10 then chose among several forms. The cell has r²SCAN+rVV10's own lattice constants. For this record DFT relaxed all but the 40 held atoms of the slab's 115 (Si₃₃H₁₇O₆₄I), in a periodic cell of 12.86 by 12.86 Å at 99° (1.63 nm²) that is 25 Å high. Any DFT that went into making the slab beforehand, as for its lattice constants, was done in our DFT code, another plane-wave PAW code.", "dft": "Plane-wave PAW DFT in VASP 6.6.1, with a cutoff of 500 eV, the Γ point alone, Gaussian smearing of 0.01 eV and a dipole correction. Each gas is one molecule in a box, at the same cutoff. The PAW datasets are VASP's H_GW, I, O_GW_new and Si, whose projectors are applied in real space on slabs. Structures were converged on r²SCAN+rVV10's own forces, to 0.03 eV/Å unless a doubt says otherwise, by our optimiser, in which a learned potential only chooses the next point. Each energy is then a single point from a fresh start, with its total moment held at a whole number. Where a closed shell on a slab had orbitals that polarise easily, or a narrow gap, a start with opposed moments was tried too, and a triplet if that won, if the gap was narrow or, in r²SCAN+rVV10, if one atom had filled and empty levels close together. A molecule with a small gap was tried at other total moments. Other methods began from r²SCAN+rVV10's moments, and on a slab kept an open shell's total. The lowest state is given, and that search can miss a lower one. The values in HSE06-D3(BJ), rev-vdW-DF2 and RPBE are such single points on r²SCAN+rVV10's structures, and not those methods' own minima or saddles. RPBE has no dispersion term, so can put a state that dispersion binds, as it does a large adsorbed molecule, far too high. Short launches in RPBE start each run, seed its spins, and print the charges of r²SCAN+rVV10's orbitals, which they then hold still. Their energies and forces, of which VASP can warn, aren't used.", "search": "Paths were searched with the potential PET-MAD (PET-MAD-S 1.6, learned from r²SCAN without spin), with D3(BJ) added. From 6 choices of reacting atoms it relaxed 214 poses with the bonds half made, tried to climb from 33 of them to saddles, and drove the bonds from 20 other starts, and found 33 paths, repeats included. The choices were of these sorts: at the grafted Si, with the molecule's hydrogen going straight to the H; at the grafted Si, with the molecule's proton passed on by an OH bonded to one Si. A second learned potential made 179 further searches for saddles and relaxed 200 poses of the adsorbed gas. 6 of the lowest paths were then tried in DFT. The record gives one that runs downhill from the gas if there is one, and otherwise the lowest, preferring those without side reactions. Each saddle has a negative curvature in DFT, and was followed down on both sides. A lower path, or another reaction altogether, may exist. Any barrier between the gas and the path's start wasn't searched for in DFT.", "clusters": "A value “on a cluster” is the slab's in HSE06-D3(BJ), plus the named method's less HSE06-D3(BJ)'s on H9IO3Si2, which is cut from each structure around the reacting atoms, with H on its 4 cut bonds. A gas is its own cluster. Those runs are PySCF's, all-electron and scalar-relativistic (X2C), with density fitting and no counterpoise correction. The functionals are in x2c-TZVPPall with added diffuse functions, and the VV10 and rVV10 terms are evaluated on densities that were converged without them. CCSD(T) is on restricted Hartree–Fock orbitals in x2c-TZVPPall, with a frozen core, and without the empty natural orbitals that MP2 and HSE06 hardly fill. MP2 adds those orbitals and the step to x2c-QZVPPall with diffuse functions, without extrapolating. Whatever the cluster leaves out, such as most of a molecule's binding by dispersion, stays the hybrid's. As a test of the cut, the change from r²SCAN+rVV10 to HSE06-D3(BJ) in the barrier differs by 0.02 eV between cluster and slab, or 2% of that value. In six other cases, ωB97M-V's values on a cluster lay a mean 0.07 eV (6%) from its values on the whole slab in our DFT code, mostly binding more, and 0.19 eV (25%) for one adsorption.", "zero_point_terms": "They are harmonic, from the vibrations of 11 atoms at and around the reacting bonds, with all the others held. Each is for r²SCAN+rVV10's own states, and needn't suit a method whose value is between others. DFT's are from central differences of 0.03 Å, which soften the turning of an X–H, so that a free H₂'s or HF's reads up to about 200i cm⁻¹. "}, "known_errors": ["This sort of step missed our check against measurements. Against 4 measured apparent activation energies, of silanes with silica's OH and of water with Al–CH₃, with zero-point terms added, r²SCAN+rVV10 was off by 0.27 eV on average (31% of their mean size), and too low in 2. On the same structures the error was 0.26 eV (30%) in HSE06-D3(BJ), 0.28 eV (33%) in rev-vdW-DF2, 0.48 eV (56%) in RPBE. Of 5 differences over 0.3 eV between those cases, r²SCAN+rVV10 had the right sign in 3, and was off by 0.45 eV (55%) on average. One reference was measured in supercritical CO₂, and one is our slope through two measured rates. No barrier of a metal precursor, or on a nitride, was checked. As a rough test of energies, one molecule's ligand exchanges in r²SCAN+rVV10 released this share of a whole cycle's measured heat, which includes the film's condensation: 72% for Al₂O₃. These checks, and any counts of repeated searches, are from calculations in our DFT code, another code. On our DFT code's structures for 81 cases, VASP's barriers and energies differed from that code's by a mean 0.016 eV in r²SCAN+rVV10 (1.4% of their mean size), by 0.009 eV or less in HSE06-D3(BJ) and RPBE (under 1%), and by 0.031 eV in rev-vdW-DF2 (3%). In the 38 quickest of 64 cases that were repeated whole, r²SCAN+rVV10's values differed by a median 0.013 eV (1%). But three of those searches ended with another path or site, and had values up to fourfold, or 1.5 eV, apart.", "In 97 random steps of this kind, searched with one potential, a second search with twice the tries found a path more than 0.1 eV lower, or one with no barrier, in 16, where barriers averaged 0.9 eV. Three slower ones hadn't ended, and neither search can find a mechanism that wasn't among its routes.", "In our DFT code, a finer k-mesh moved barriers and reaction energies by under 0.01 eV on average (under 1%), and by 0.17 eV at most.", "Energies are electronic ones, extrapolated to no smearing, with no zero-point, thermal or entropy terms and no spin–orbit coupling. They hold for this slab and coverage, and the slab's size wasn't varied for this case."], "reacting_bonds": {"site_and_mechanism": "at the grafted Si, with the molecule's proton passed on by an OH bonded to one Si", "bonds_to_form": ["Si112–O116", "H117–O97", "H101–H113"], "bonds_to_break": ["O116–H117", "O97–H101", "Si112–H113"]}, "outcome": "One saddle was found on the path.", "values": [{"quantity": "barrier", "definition": "The energy of the saddle less that of the adsorbed complex. The path itself starts 0.09 eV above the latter, and no barrier between those two was calculated.", "eV": {"r²SCAN+rVV10": 1.19, "CCSD(T) on a cluster": 1.63, "HSE06-D3(BJ)": 1.34, "rev-vdW-DF2": 1.2, "RPBE": 1.41, "ωB97M-V on a cluster": 1.56}, "agreement": "The slab's 3 methods with dispersion span 0.15 eV, or 13% of r²SCAN+rVV10's value.", "zero_point_term_to_add_eV": {"r²SCAN+rVV10": -0.13}}, {"quantity": "saddle's energy from the gas", "definition": "The energy of the saddle less that of the reactants apart. It's negative where the saddle lies below the gas's level.", "eV": {"r²SCAN+rVV10": 0.46, "CCSD(T) on a cluster": 0.91, "HSE06-D3(BJ)": 0.61, "rev-vdW-DF2": 0.52, "RPBE": 1.03, "ωB97M-V on a cluster": 0.84}, "agreement": "The slab's 3 methods with dispersion agree on the sign, and span 0.15 eV, or 33% of r²SCAN+rVV10's value. RPBE, without dispersion, has the same sign as r²SCAN+rVV10.", "zero_point_term_to_add_eV": {"r²SCAN+rVV10": -0.02}}, {"quantity": "reverse barrier", "definition": "The energy of the saddle less that of the path's end.", "eV": {"r²SCAN+rVV10": 1.75, "CCSD(T) on a cluster": 2.14, "HSE06-D3(BJ)": 1.78, "rev-vdW-DF2": 1.75, "RPBE": 1.93, "ωB97M-V on a cluster": 2.06}, "agreement": "The slab's 3 methods with dispersion span 0.03 eV, or 2% of r²SCAN+rVV10's value.", "zero_point_term_to_add_eV": {"r²SCAN+rVV10": 0.04}}, {"quantity": "adsorption energy", "definition": "The energy of the adsorbed complex less that of the reactants apart. It's negative where the gas binds, before it reacts. Only places near the reacting sites were searched.", "eV": {"r²SCAN+rVV10": -0.74, "CCSD(T) on a cluster": -0.72, "HSE06-D3(BJ)": -0.72, "rev-vdW-DF2": -0.68, "RPBE": -0.38, "ωB97M-V on a cluster": -0.72}, "agreement": "The slab's 3 methods with dispersion agree on the sign, and span 0.06 eV, or 8% of r²SCAN+rVV10's value. RPBE, without dispersion, has the same sign as r²SCAN+rVV10.", "zero_point_term_to_add_eV": {"r²SCAN+rVV10": 0.11}}, {"quantity": "reaction energy", "definition": "The energy of the products apart less that of the reactants apart. It's negative where the step releases energy. The surface after was relaxed from this path's end, and may not be in its lowest form.", "eV": {"r²SCAN+rVV10": -1.23, "CCSD(T) on a cluster": -1.17, "HSE06-D3(BJ)": -1.1, "rev-vdW-DF2": -1.16, "RPBE": -0.91, "ωB97M-V on a cluster": -1.17}, "agreement": "The slab's 3 methods with dispersion agree on the sign, and span 0.13 eV, or 11% of r²SCAN+rVV10's value. RPBE, without dispersion, has the same sign as r²SCAN+rVV10.", "zero_point_term_to_add_eV": {"r²SCAN+rVV10": -0.13}}, {"quantity": "reaction energy to the lowest product found", "definition": "The same equation's energy, to the lowest product of a separate search over sites and conformers, which a learned potential proposed and DFT relaxed. No path to that product was calculated. This case's series take this value. Its route or site, before it relaxed: at the grafted Si, with the molecule's hydrogen going straight to the H. In it Si112 is bonded to H114, O105, O116 and I115; O116 is bonded to H118 and Si112.", "eV": {"r²SCAN+rVV10": -1.34, "HSE06-D3(BJ)": -1.18, "rev-vdW-DF2": -1.26, "RPBE": -0.98}, "agreement": "The slab's 3 methods with dispersion agree on the sign, and span 0.16 eV, or 12% of r²SCAN+rVV10's value. RPBE, without dispersion, has the same sign as r²SCAN+rVV10."}, {"quantity": "reaction energy before anything leaves", "definition": "The energy of the path's end less that of the reactants apart.", "eV": {"r²SCAN+rVV10": -1.29, "CCSD(T) on a cluster": -1.23, "HSE06-D3(BJ)": -1.17, "rev-vdW-DF2": -1.23, "RPBE": -0.9, "ωB97M-V on a cluster": -1.22}, "agreement": "The slab's 3 methods with dispersion agree on the sign, and span 0.12 eV, or 9% of r²SCAN+rVV10's value. RPBE, without dispersion, has the same sign as r²SCAN+rVV10.", "zero_point_term_to_add_eV": {"r²SCAN+rVV10": -0.06}}, {"quantity": "desorption energy of what leaves", "definition": "The energy of the products apart less that of the path's end. It includes the surface's relaxation afterwards, and no barrier to it was searched for.", "eV": {"r²SCAN+rVV10": 0.06, "CCSD(T) on a cluster": 0.06, "HSE06-D3(BJ)": 0.07, "rev-vdW-DF2": 0.07, "RPBE": -0.01, "ωB97M-V on a cluster": 0.05}, "agreement": "The slab's 3 methods with dispersion agree on the sign, and span 0.01 eV.", "zero_point_term_to_add_eV": {"r²SCAN+rVV10": -0.08}}], "rate_constants": {"about": "log₁₀ of rates in s⁻¹ over one saddle at one site, by harmonic transition-state theory. Each takes its method's energies, and r²SCAN+rVV10's quantum vibrations of the atoms that the zero-point terms cover, with those under 50 cm⁻¹ raised to that. The spread is that of the methods with dispersion. It isn't the whole error, since tunnelling, other paths, anharmonic motion and the other atoms' entropy are left out. None is given where a barrier is too low for the theory, or from a molecule that the method binds by under 3kT. They haven't been checked against measurements, and aren't rates of growth or etching.", "tables": [{"of": "From the gas over the saddle. It's for a free site and an ideal gas at 1 Torr, and holds while adsorbed molecules mostly desorb again. None is given where they would mostly fill the site.", "rates": [{"celsius": 100, "log10_per_second": {"r²SCAN+rVV10": -4.1, "CCSD(T) on a cluster": -10.3, "HSE06-D3(BJ)": -6.3, "rev-vdW-DF2": -5.0, "RPBE": -11.9, "ωB97M-V on a cluster": -9.3}, "spread_in_decades": 6.2}, {"celsius": 200, "log10_per_second": {"r²SCAN+rVV10": -3.1, "CCSD(T) on a cluster": -7.9, "HSE06-D3(BJ)": -4.7, "rev-vdW-DF2": -3.7, "RPBE": -9.2, "ωB97M-V on a cluster": -7.2}, "spread_in_decades": 4.8}, {"celsius": 300, "log10_per_second": {"r²SCAN+rVV10": -2.4, "CCSD(T) on a cluster": -6.4, "HSE06-D3(BJ)": -3.8, "rev-vdW-DF2": -2.9, "RPBE": -7.4, "ωB97M-V on a cluster": -5.8}, "spread_in_decades": 4.0}, {"celsius": 400, "log10_per_second": {"r²SCAN+rVV10": -1.9, "CCSD(T) on a cluster": -5.3, "HSE06-D3(BJ)": -3.1, "rev-vdW-DF2": -2.4, "RPBE": -6.2, "ωB97M-V on a cluster": -4.8}, "spread_in_decades": 3.4}]}, {"of": "From the adsorbed complex over the saddle. The molecule can desorb instead, so this doesn't rank gases by how readily they react.", "rates": [{"celsius": 100, "log10_per_second": {"r²SCAN+rVV10": -2.3, "CCSD(T) on a cluster": -8.2, "HSE06-D3(BJ)": -4.3, "rev-vdW-DF2": -2.4, "RPBE": -5.3, "ωB97M-V on a cluster": -7.3}, "spread_in_decades": 5.9}, {"celsius": 200, "log10_per_second": {"r²SCAN+rVV10": 0.6, "CCSD(T) on a cluster": -4.0, "HSE06-D3(BJ)": -0.9, "rev-vdW-DF2": 0.6, "RPBE": -1.7, "ωB97M-V on a cluster": -3.3}, "spread_in_decades": 4.6}, {"celsius": 300, "log10_per_second": {"r²SCAN+rVV10": 2.5, "CCSD(T) on a cluster": -1.3, "HSE06-D3(BJ)": 1.2, "rev-vdW-DF2": 2.5, "RPBE": 0.6, "ωB97M-V on a cluster": -0.7}, "spread_in_decades": 3.8}, {"celsius": 400, "log10_per_second": {"r²SCAN+rVV10": 3.9, "CCSD(T) on a cluster": 0.6, "HSE06-D3(BJ)": 2.8, "rev-vdW-DF2": 3.8, "RPBE": 2.2, "ωB97M-V on a cluster": 1.1}, "spread_in_decades": 3.3}]}]}, "notes": ["HSE06-D3(BJ)'s exact exchange is on VASP's coarser grid (PRECFOCK = Fast). "], "states": {"about": "All of these are r²SCAN+rVV10's, unless a key names another method. An atom's number is its place in the cell, and a bonded neighbour is any atom within about 1.3 times the sum of the covalent radii, which at a saddle can be a mere contact. Energies count from the surface before the step, with any arriving gas far away. An imaginary wavenumber is from DFT's curvature along a direction that the optimiser's model gave, so its size is roughly a lower limit. Stiff vibrations are the harmonic ones above 1300 cm⁻¹, of the atoms around the reacting bonds alone. A slab's gap and edges are those of the whole thin slab at its k-points, surface states and underside included, so they aren't the material's own. Where a molecule has no bound empty level, its LUMO is a state of its box. The dipole is the whole cell's, and is positive where its positive end is on top. Bader's charges are from VASP's smooth valence density, in basins that critic2 found, and in tests lay up to 0.23 e from those of our DFT code (about 6% of Si's, and 10% of H's). ", "in_order": [{"state": "the surface before the step", "is": "a minimum", "lengths_Å": {"H101–H113": 3.53, "O97–H101": 0.97, "Si112–H113": 1.47}, "stiff_vibrations_per_cm": [2262, 2278, 3711], "bonded_neighbours_Å": {"O97": "H101 0.97, Si73 1.62", "H101": "O97 0.97", "Si112": "H113 1.47, H114 1.47, O105 1.61, I115 2.47", "H113": "Si112 1.47"}, "bader_charges_e": {"O97": -1.49, "H101": 0.68, "Si112": 2.68, "H113": -0.62}, "gap_eV": {"r²SCAN+rVV10": 5.65, "HSE06-D3(BJ)": 6.28}, "band_edges_from_the_vacuum_eV": {"r²SCAN+rVV10": {"highest_filled": -7.12, "lowest_empty": -1.46}, "HSE06-D3(BJ)": {"highest_filled": -7.59, "lowest_empty": -1.31}}, "dipole_e_Å": 0.01}, {"state": "the arriving gas", "is": "a molecule of H₂O", "lengths_Å": {"O116–H117": 0.96}, "stiff_vibrations_per_cm": [1629, 3778, 3882], "bonded_neighbours_Å": {"O116": "H117 0.96, H118 0.96", "H117": "O116 0.96"}, "bader_charges_e": {"O116": -1.25, "H117": 0.62}, "homo_lumo_gap_eV": {"r²SCAN+rVV10": 7.19, "HSE06-D3(BJ)": 7.95}}, {"state": "the adsorbed complex", "is": "a minimum off the path, the lowest that was found with the gas whole, which may lie at another site", "energy_eV": -0.74, "lengths_Å": {"O116–H117": 0.96, "H118–O106": 1.74, "O116–H104": 1.76}, "stiff_vibrations_per_cm": [1658, 2262, 2283, 3380, 3698, 3830], "bonded_neighbours_Å": {"H104": "O100 0.98", "O106": "H109 0.97, Si82 1.64", "O116": "H117 0.96, H118 0.98", "H117": "O116 0.96", "H118": "O116 0.98"}, "bader_charges_e": {"H104": 0.7, "O106": -1.47, "O116": -1.32, "H117": 0.66, "H118": 0.69, "sum over the atoms from the gas": 0.03}, "gap_eV": {"r²SCAN+rVV10": 5.81, "HSE06-D3(BJ)": 6.33}, "dipole_e_Å": 0.33}, {"state": "the path's start", "is": "a minimum", "energy_eV": -0.64, "lengths_Å": {"Si112–O116": 1.93, "H117–O97": 1.62, "H101–H113": 3.25, "O116–H117": 1.0, "O97–H101": 0.96, "Si112–H113": 1.47}}, {"state": "the saddle", "is": "a saddle", "energy_eV": 0.46, "lengths_Å": {"Si112–O116": 1.73, "H117–O97": 1.11, "H101–H113": 1.04, "O116–H117": 1.32, "O97–H101": 1.18, "Si112–H113": 1.64}, "angles_deg": {"H117–O116–Si112": 116, "H113–Si112–O116": 84, "O116–H117–O97": 150, "H101–O97–H117": 85, "O97–H101–H113": 160, "Si112–H113–H101": 123}, "imaginary_wavenumber_per_cm": 989, "stiff_vibrations_per_cm": [1412, 1553, 1853, 2086, 2192, 3767], "bonded_neighbours_Å": {"O97": "H117 1.11, H101 1.18, Si73 1.65", "H101": "O97 1.18", "Si112": "H114 1.48, H113 1.64, O105 1.63, O116 1.73, I115 2.59", "H113": "Si112 1.64", "O116": "H118 0.97, Si112 1.73", "H117": "O97 1.11"}, "bader_charges_e": {"O97": -1.42, "H101": 0.49, "Si112": 2.8, "H113": -0.56, "O116": -1.46, "H117": 0.69}, "gap_eV": {"r²SCAN+rVV10": 4.72, "HSE06-D3(BJ)": 5.42}, "dipole_e_Å": -0.36}, {"state": "the path's end", "is": "a minimum", "energy_eV": -1.29, "lengths_Å": {"Si112–O116": 1.63, "H117–O97": 0.98, "H101–H113": 0.75, "O116–H117": 1.72, "O97–H101": 2.6, "Si112–H113": 3.96}, "stiff_vibrations_per_cm": [2260, 3391, 3460, 4303], "bonded_neighbours_Å": {"O97": "H117 0.98, Si73 1.60", "H101": "H113 0.75", "Si112": "H114 1.47, O105 1.63, O116 1.63, I115 2.43", "H113": "H101 0.75", "O116": "H118 0.98, Si112 1.63", "H117": "O97 0.98"}, "bader_charges_e": {"O97": -1.52, "H101": 0.04, "Si112": 2.85, "H113": -0.03, "O116": -1.5, "H117": 0.71}, "gap_eV": {"r²SCAN+rVV10": 5.54, "HSE06-D3(BJ)": 6.22}, "dipole_e_Å": -0.12}, {"state": "the surface after the step", "is": "a minimum", "lengths_Å": {"Si112–O116": 1.63, "H117–O97": 0.98, "O116–H117": 1.72}, "stiff_vibrations_per_cm": [2275, 3440, 3501], "bonded_neighbours_Å": {"O97": "H117 0.98, Si73 1.60", "Si112": "H114 1.47, O105 1.61, O116 1.63, I115 2.45", "O116": "H118 0.98, Si112 1.63", "H117": "O97 0.98"}, "bader_charges_e": {"O97": -1.53, "Si112": 2.86, "O116": -1.51, "H117": 0.71}, "gap_eV": {"r²SCAN+rVV10": 5.76, "HSE06-D3(BJ)": 6.41}, "band_edges_from_the_vacuum_eV": {"r²SCAN+rVV10": {"highest_filled": -7.23, "lowest_empty": -1.47}, "HSE06-D3(BJ)": {"highest_filled": -7.71, "lowest_empty": -1.3}}, "dipole_e_Å": 0.0}, {"state": "the leaving gas", "is": "a molecule of H₂", "lengths_Å": {"H101–H113": 0.74}, "stiff_vibrations_per_cm": [4377], "bonded_neighbours_Å": {"H101": "H113 0.74", "H113": "H101 0.74"}, "bader_charges_e": {"H101": -0.03, "H113": 0.03}, "homo_lumo_gap_eV": {"r²SCAN+rVV10": 10.86, "HSE06-D3(BJ)": 11.46}}]}, "structures": {"about": "Positions in Å of the reacting groups and the atoms that hold them, with the vacuum along +z. The slab is periodic in its plane, so two bonded atoms may be printed a cell apart. The minima and saddles are r²SCAN+rVV10's.", "the path's start": "Si73 4.91 7.40 12.37; O97 4.91 7.86 13.95; H101 4.45 7.26 14.55; O105 5.04 11.52 14.13; Si112 4.94 11.10 15.69; H113 3.92 10.10 16.03; H114 5.88 11.70 16.64; I115 3.09 13.04 16.27; O116 6.13 9.60 15.48; H117 5.74 8.91 14.87; H118 7.07 9.66 15.23", "the saddle": "Si73 4.90 7.36 12.33; O97 4.84 7.90 13.89; H101 4.18 8.82 14.21; O105 4.96 11.72 14.30; Si112 4.91 10.64 15.53; H113 3.88 9.68 14.69; H114 5.73 11.32 16.57; I115 2.78 10.84 16.98; O116 6.00 9.32 15.35; H117 5.63 8.37 14.51; H118 6.93 9.41 15.59", "the path's end": "Si73 4.86 7.40 12.42; O97 4.68 7.90 13.93; H101 2.72 8.99 15.24; O105 5.02 11.62 14.25; Si112 6.02 11.15 15.44; H113 2.53 9.34 15.87; H114 7.29 11.90 15.41; I115 4.85 11.58 17.53; O116 6.30 9.54 15.33; H117 5.29 8.48 14.43; H118 7.19 9.22 15.08"}, "run_times": ["search for the lowest product with the learned potential PET-MAD and D3(BJ), 2 runs (117 to 118 atoms): 446 to 468 s each on 16 vCPUs (AMD EPYC).", "first guesses at the step's saddles with the learned potential PET-MAD and D3(BJ), 2 runs (117 to 118 atoms): 406 to 572 s each on 16 vCPUs (AMD EPYC).", "relaxations with a learned potential, and not DFT, 3 runs (115 to 118 atoms): 37 to 67 s each on one shared H100.", "checks of the proposed structures with the learned potential PET-MAD and D3(BJ), 3 runs (117 to 118 atoms): 46 to 317 s each on 8 vCPUs (AMD EPYC).", "search for the step's paths with the learned potential PET-MAD and D3(BJ) (118 atoms): 4,822 s on 16 vCPUs (AMD EPYC).", "searches for saddles and their ends with a learned potential, and not DFT, 3 runs (118 atoms): 51 to 255 s each on one shared H100.", "single points of a molecule or a capped cluster in HSE06-D3(BJ), ωB97M-V, r²SCAN+rVV10, in a triple-zeta basis, in PySCF, 7 runs (2 to 15 atoms): 7 to 128 s each on 8 vCPUs (AMD EPYC, Intel Xeon).", "CCSD(T) of a molecule or a capped cluster in a triple-zeta basis, with MP2 in a quadruple-zeta one, in PySCF, 3 runs (2 to 12 atoms): 4 to 222 s each on 8 vCPUs (AMD EPYC, Intel Xeon).", "CCSD(T) of a molecule or a capped cluster in a triple-zeta basis, with MP2 in a quadruple-zeta one, in PySCF, 4 runs (13 to 15 atoms): 155 to 274 s each on 16 vCPUs (AMD EPYC)."]}